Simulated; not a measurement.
{"pair": "Li–C", "atomic_numbers": [3, 6], "series": ["Short-range repulsion between Li and another atom", "Short-range repulsion between C and another atom"], "about": "The energy of two neutral atoms as they're pushed together, over that of the separate atoms in the same method. It sets how an ion scatters and slows in plasma etching, sputtering and implantation. Each value is that of the lowest electronic state found with the nuclei at rest. A real collision can be too fast to stay in that state, and can eject electrons, and in a solid the neighbours change the last few eV.", "method": "All-electron calculations in PySCF, spin-unrestricted, with scalar relativity (spin-free X2C), Gaussian nuclei, density fitting and no spin–orbit coupling. The basis is Dyall's uncontracted all-electron triple-zeta one, to which we added even-tempered diffuse functions, and d and f functions in its gaps. It has no counterpoise correction. Of the functionals, r²SCAN is the main one, and only ωB97M-V has a term for dispersion.", "search": "At each distance r²SCAN searched the spins and the numbers of filled σ, π, δ and φ orbitals, in the like double-zeta basis, with real orbitals and the symmetry C2v. It moved one electron at a time, tried the neighbouring distances' configurations and orbitals, and tried opposite spins on the two atoms. The other methods ranked up to twelve of its configurations within 2 eV of its lowest, in that basis. Its own lowest few and each of theirs were then run in the triple-zeta basis, where each method gives its lowest. They all start from r²SCAN's orbitals, so they can miss a state that it puts higher or lacks, as where Hartree–Fock would part the two spins further, or slide into another of the same symmetry. No solution's stability was tested, so one may be a saddle point, and too high. For each free atom, up to eight within 2 eV were run in every method. A d-block atom was also run from every high-spin filling of its s and d orbitals, and of their hybrids. Under about 100 eV, Hartree–Fock then made a like search of its own for the pair, and gives the lower of its two results. MP2 and CCSD(T) weren't run on that search's states.", "correlated_methods": "CCSD(T) is unrestricted MP2 in the triple-zeta basis, plus the difference between CCSD(T) and MP2 in the double-zeta one, without its highest empty orbitals. For the pair it's the lowest over the configurations that are lowest in r²SCAN, ωB97M-V or MP2. A run with an amplitude over 0.6 has broken down, and isn't counted, for the pair or for an atom. CCSD(T) also needs the same Hartree–Fock determinant in both bases. So under 100 eV it isn't given where a jump in the difference between their MP2 correlation energies suggests otherwise, as at about 0.2% of points. MP2 and CCSD(T) correlate all 9 electrons.", "formulas": "ZBL, Kr–C and Molière aren't calculations of this pair. They're the general screened Coulomb formulas that simulators of sputtering and implantation use, with the last two on Firsov's screening length, as in SDTrimSP's manual (Mutzke et al., report IPP 2019-02).", "numerical_checks": "A sample of 89 pairs was searched again, about twice as widely. Atoms with open d shells are the hardest to search, and there is one such atom in 39 of those pairs, and two in 14. Of the sample's 1845 distances, the second search was over 0.05 eV lower at 5 (at worst by 0.08 eV, for Mg–La at 2.2 Å, or 4% of its energy of 2.11 eV), and the first at 4 (at worst by 0.12 eV, for Br–Zr at 2 Å, or 7.1% of its energy of -1.67 eV). At 24 test geometries of 12 pairs, a much finer grid, exact integrals on the same density, and dropping fewer nearly dependent functions each moved r²SCAN's repulsion by at most 0.004 eV, and at most 0.7%.", "lab_check": "This sort of pair hasn't been checked against measurements, which we have only for pairs of noble gases. Pairs of noble gases missed our check against 26 curves of 14 pairs, which were fitted to the scattering of fast beams between 1954 and 1974, and mostly come from one review (Leonas, Sov. Phys. Usp. 15, 266 (1973)). At the middles of those curves, from 0.4 to 78 eV, r²SCAN's closest approach is off by a mean 5.4% (the mark was 5%, the signed mean is +3.7% and the worst 13%), CCSD(T)'s by 5.4% and the ZBL formula's by 9.7%. In its changes between pairs, of a mean 0.61 Å, r²SCAN is off by 21% (the mark was a third), with the right sign in 219 of the 222 over 0.1 Å.", "free_atoms_in_r²SCAN": {"Li": {"spin": 1, "highest_filled_level_eV": -3.26}, "C": {"spin": 2, "highest_filled_level_eV": -6.57}}, "energies_eV": [{"distance_Å": 0.05, "r²SCAN": 3906.3, "LDA": 3907.4, "PBE0": 3906.7, "ωB97M-V": 3906.1, "Hartree–Fock": 3909.8, "MP2": 3906.6, "CCSD(T)": 3907.0, "ZBL": 3782.9, "Kr–C": 3997.0, "Molière": 3812.9}, {"distance_Å": 0.07, "r²SCAN": 2527.4, "LDA": 2527.5, "PBE0": 2527.8, "ωB97M-V": 2527.4, "Hartree–Fock": 2531.1, "MP2": 2527.9, "CCSD(T)": 2528.3, "ZBL": 2422.6, "Kr–C": 2595.2, "Molière": 2468.5}, {"distance_Å": 0.1, "r²SCAN": 1549.3, "LDA": 1548.2, "PBE0": 1549.8, "ωB97M-V": 1549.7, "Hartree–Fock": 1553.5, "MP2": 1550.2, "CCSD(T)": 1550.6, "ZBL": 1458.3, "Kr–C": 1587.5, "Molière": 1510.9}, {"distance_Å": 0.125, "r²SCAN": 1120.4, "LDA": 1118.7, "PBE0": 1121.0, "ωB97M-V": 1121.0, "Hartree–Fock": 1125.0, "MP2": 1121.7, "CCSD(T)": 1122.1, "ZBL": 1038.3, "Kr–C": 1142.9, "Molière": 1089.6}, {"distance_Å": 0.15, "r²SCAN": 847.4, "LDA": 845.4, "PBE0": 848.0, "ωB97M-V": 848.1, "Hartree–Fock": 852.1, "MP2": 848.8, "CCSD(T)": 849.2, "ZBL": 774.9, "Kr–C": 861.9, "Molière": 823.1}, {"distance_Å": 0.2, "r²SCAN": 523.2, "LDA": 521.1, "PBE0": 523.7, "ωB97M-V": 523.8, "Hartree–Fock": 527.5, "MP2": 524.5, "CCSD(T)": 524.9, "ZBL": 472.8, "Kr–C": 537.0, "Molière": 514.1}, {"distance_Å": 0.25, "r²SCAN": 341.6, "LDA": 339.7, "PBE0": 341.9, "ωB97M-V": 341.9, "Hartree–Fock": 345.1, "MP2": 342.5, "CCSD(T)": 342.8, "ZBL": 311.9, "Kr–C": 362.5, "Molière": 347.7}, {"distance_Å": 0.3, "r²SCAN": 230.6, "LDA": 228.8, "PBE0": 230.8, "ωB97M-V": 230.7, "Hartree–Fock": 233.5, "MP2": 231.2, "CCSD(T)": 231.4, "ZBL": 216.6, "Kr–C": 258.0, "Molière": 248.3}, {"distance_Å": 0.35, "r²SCAN": 159.7, "LDA": 158.1, "PBE0": 159.8, "ωB97M-V": 159.8, "Hartree–Fock": 162.3, "MP2": 160.1, "CCSD(T)": 160.3, "ZBL": 156.0, "Kr–C": 190.6, "Molière": 184.6}, {"distance_Å": 0.4, "r²SCAN": 113.2, "LDA": 111.7, "PBE0": 113.3, "ωB97M-V": 113.2, "Hartree–Fock": 115.5, "MP2": 113.5, "CCSD(T)": 113.8, "ZBL": 115.5, "Kr–C": 144.8, "Molière": 141.6}, {"distance_Å": 0.45, "r²SCAN": 82.15, "LDA": 80.61, "PBE0": 82.2, "ωB97M-V": 82.13, "Hartree–Fock": 84.29, "MP2": 82.4, "CCSD(T)": 82.6, "ZBL": 87.48, "Kr–C": 112.4, "Molière": 111.3}, {"distance_Å": 0.5, "r²SCAN": 60.99, "LDA": 59.49, "PBE0": 61.01, "ωB97M-V": 60.95, "Hartree–Fock": 63.03, "MP2": 61.22, "CCSD(T)": 61.4, "ZBL": 67.49, "Kr–C": 88.78, "Molière": 89.3}, {"distance_Å": 0.6, "r²SCAN": 36.05, "LDA": 34.62, "PBE0": 36.02, "ωB97M-V": 35.98, "Hartree–Fock": 37.94, "MP2": 36.28, "CCSD(T)": 36.42, "ZBL": 42.02, "Kr–C": 57.64, "Molière": 60.18}, {"distance_Å": 0.7, "r²SCAN": 23.15, "LDA": 21.86, "PBE0": 23.1, "ωB97M-V": 23.07, "Hartree–Fock": 24.97, "MP2": 23.41, "CCSD(T)": 23.5, "ZBL": 27.43, "Kr–C": 38.98, "Molière": 42.43}, {"distance_Å": 0.8, "r²SCAN": 15.69, "LDA": 14.54, "PBE0": 15.62, "ωB97M-V": 15.58, "Hartree–Fock": 17.43, "MP2": 15.97, "CCSD(T)": 16.01, "ZBL": 18.57, "Kr–C": 27.2, "Molière": 30.88}, {"distance_Å": 0.9, "r²SCAN": 10.79, "LDA": 9.742, "PBE0": 10.69, "ωB97M-V": 10.63, "Hartree–Fock": 12.43, "MP2": 11.04, "CCSD(T)": 11.03, "ZBL": 12.93, "Kr–C": 19.46, "Molière": 22.98}, {"distance_Å": 1.0, "r²SCAN": 7.27, "LDA": 6.302, "PBE0": 7.141, "ωB97M-V": 7.052, "Hartree–Fock": 8.804, "MP2": 7.458, "CCSD(T)": 7.404, "ZBL": 9.218, "Kr–C": 14.22, "Molière": 17.4}, {"distance_Å": 1.1, "r²SCAN": 4.694, "LDA": 3.79, "PBE0": 4.543, "ωB97M-V": 4.427, "Hartree–Fock": 6.128, "MP2": 4.816, "CCSD(T)": 4.729, "ZBL": 6.694, "Kr–C": 10.57, "Molière": 13.34}, {"distance_Å": 1.2, "r²SCAN": 2.376, "LDA": 1.716, "PBE0": 2.396, "ωB97M-V": 2.464, "Hartree–Fock": 3.411, "MP2": 2.499, "CCSD(T)": 2.579, "ZBL": 4.938, "Kr–C": 7.982, "Molière": 10.33}, {"distance_Å": 1.3, "r²SCAN": 0.383, "LDA": -0.192, "PBE0": 0.43, "ωB97M-V": 0.484, "Hartree–Fock": 1.361, "MP2": 0.501, "CCSD(T)": 0.585, "ZBL": 3.691, "Kr–C": 6.104, "Molière": 8.062}, {"distance_Å": 1.4, "r²SCAN": -0.958, "LDA": -1.465, "PBE0": -0.886, "ωB97M-V": -0.841, "Hartree–Fock": -0.02, "MP2": -0.832, "CCSD(T)": -0.748, "ZBL": 2.79, "Kr–C": 4.721, "Molière": 6.334}, {"distance_Å": 1.5, "r²SCAN": -1.83, "LDA": -2.283, "PBE0": -1.736, "ωB97M-V": -1.698, "Hartree–Fock": -0.917, "MP2": -1.692, "CCSD(T)": -1.608, "ZBL": 2.131, "Kr–C": 3.687, "Molière": 5.004}], "closest_approach": {"about": "The turning point of a head-on collision with that energy in the centre-of-mass frame, by interpolating each method's energies.", "values": [{"energy_eV": 1, "distance_Å": {"r²SCAN": 1.265, "LDA": 1.235, "PBE0": 1.268, "ωB97M-V": 1.271, "Hartree–Fock": 1.322, "MP2": 1.272, "CCSD(T)": 1.276, "ZBL": 1.799, "Kr–C": 2.082, "Molière": 2.23}, "formulas'_errors_in_%_of_r²SCAN's_distance": {"ZBL": 42.2, "Kr–C": 64.6, "Molière": 76.2}, "of_the_methods_but_Hartree–Fock": {"spread_in_%_of_r²SCAN's_distance": 3.3, "against_ZBL": "all stop the atoms closer together"}}, {"energy_eV": 3, "distance_Å": {"r²SCAN": 1.172, "LDA": 1.136, "PBE0": 1.171, "ωB97M-V": 1.172, "Hartree–Fock": 1.218, "MP2": 1.177, "CCSD(T)": 1.18, "ZBL": 1.374, "Kr–C": 1.586, "Molière": 1.724}, "formulas'_errors_in_%_of_r²SCAN's_distance": {"ZBL": 17.2, "Kr–C": 35.4, "Molière": 47.1}, "of_the_methods_but_Hartree–Fock": {"spread_in_%_of_r²SCAN's_distance": 3.7, "against_ZBL": "all stop the atoms closer together"}}, {"energy_eV": 10, "distance_Å": {"r²SCAN": 0.92, "LDA": 0.894, "PBE0": 0.917, "ωB97M-V": 0.915, "Hartree–Fock": 0.964, "MP2": 0.926, "CCSD(T)": 0.925, "ZBL": 0.975, "Kr–C": 1.119, "Molière": 1.213}, "formulas'_errors_in_%_of_r²SCAN's_distance": {"ZBL": 6.0, "Kr–C": 21.7, "Molière": 31.9}, "of_the_methods_but_Hartree–Fock": {"spread_in_%_of_r²SCAN's_distance": 3.5, "against_ZBL": "all stop the atoms closer together"}}, {"energy_eV": 30, "distance_Å": {"r²SCAN": 0.64, "LDA": 0.63, "PBE0": 0.639, "ωB97M-V": 0.639, "Hartree–Fock": 0.654, "MP2": 0.641, "CCSD(T)": 0.642, "ZBL": 0.678, "Kr–C": 0.772, "Molière": 0.809}, "formulas'_errors_in_%_of_r²SCAN's_distance": {"ZBL": 6.0, "Kr–C": 20.7, "Molière": 26.5}, "of_the_methods_but_Hartree–Fock": {"spread_in_%_of_r²SCAN's_distance": 2.0, "against_ZBL": "all stop the atoms closer together"}}, {"energy_eV": 100, "distance_Å": {"r²SCAN": 0.4189, "LDA": 0.4166, "PBE0": 0.4191, "ωB97M-V": 0.4189, "Hartree–Fock": 0.4224, "MP2": 0.4194, "CCSD(T)": 0.4197, "ZBL": 0.4255, "Kr–C": 0.4744, "Molière": 0.4738}, "formulas'_errors_in_%_of_r²SCAN's_distance": {"ZBL": 1.6, "Kr–C": 13.2, "Molière": 13.1}, "of_the_methods_but_Hartree–Fock": {"spread_in_%_of_r²SCAN's_distance": 0.7, "against_ZBL": "all stop the atoms closer together"}}, {"energy_eV": 300, "distance_Å": {"r²SCAN": 0.2661, "LDA": 0.2654, "PBE0": 0.2662, "ωB97M-V": 0.2662, "Hartree–Fock": 0.2675, "MP2": 0.2665, "CCSD(T)": 0.2666, "ZBL": 0.2551, "Kr–C": 0.277, "Molière": 0.2711}, "formulas'_errors_in_%_of_r²SCAN's_distance": {"ZBL": -4.2, "Kr–C": 4.1, "Molière": 1.9}, "of_the_methods_but_Hartree–Fock": {"spread_in_%_of_r²SCAN's_distance": 0.5, "against_ZBL": "all stop the atoms farther apart"}}, {"energy_eV": 1000, "distance_Å": {"r²SCAN": 0.1348, "LDA": 0.1347, "PBE0": 0.1349, "ωB97M-V": 0.1349, "Hartree–Fock": 0.1352, "MP2": 0.1349, "CCSD(T)": 0.135, "ZBL": 0.128, "Kr–C": 0.1364, "Molière": 0.1323}, "formulas'_errors_in_%_of_r²SCAN's_distance": {"ZBL": -5.0, "Kr–C": 1.2, "Molière": -1.9}, "of_the_methods_but_Hartree–Fock": {"spread_in_%_of_r²SCAN's_distance": 0.2, "against_ZBL": "all stop the atoms farther apart"}}, {"energy_eV": 3000, "distance_Å": {"r²SCAN": 0.0615, "LDA": 0.0615, "PBE0": 0.0615, "ωB97M-V": 0.0615, "Hartree–Fock": 0.0615, "MP2": 0.0615, "CCSD(T)": 0.0615, "ZBL": 0.0597, "Kr–C": 0.0627, "Molière": 0.0603}, "formulas'_errors_in_%_of_r²SCAN's_distance": {"ZBL": -2.8, "Kr–C": 2.0, "Molière": -1.8}, "of_the_methods_but_Hartree–Fock": {"spread_in_%_of_r²SCAN's_distance": 0.0, "against_ZBL": "all stop the atoms farther apart"}}]}, "momentum_transfer_cross_section": {"about": "The classical scattering integral of 1 − cos θ over the impact area, at that energy in the centre-of-mass frame, by our own quadrature. A calculated curve counts only where it's positive, so the pair's attraction is left out. The nuclear stopping is the energy that the moving atom loses to one at rest, integrated over the impact area, and so is that area times half its loss in a head-on collision. It's for the elements' mean masses, and leaves out electronic stopping.", "values": [{"energy_eV": 100, "area_Å²": {"r²SCAN": 0.745, "LDA": 0.731, "PBE0": 0.745, "ωB97M-V": 0.744, "Hartree–Fock": 0.766, "MP2": 0.748, "CCSD(T)": 0.749, "ZBL": 0.795, "Kr–C": 1.01, "Molière": 1.06}, "formulas'_errors_in_%_of_r²SCAN's_area": {"ZBL": 6.7, "Kr–C": 35.6, "Molière": 41.7}, "nuclear_stopping": {"Li on C": {"energy_in_the_laboratory_eV": 158, "eV_Å²": {"r²SCAN": 54.6, "ZBL": 58.2}}, "C on Li": {"energy_in_the_laboratory_eV": 273, "eV_Å²": {"r²SCAN": 94.5, "ZBL": 101.0}}}}, {"energy_eV": 300, "area_Å²": {"r²SCAN": 0.322, "LDA": 0.319, "PBE0": 0.322, "ωB97M-V": 0.322, "Hartree–Fock": 0.326, "MP2": 0.323, "CCSD(T)": 0.323, "ZBL": 0.313, "Kr–C": 0.38, "Molière": 0.373}, "formulas'_errors_in_%_of_r²SCAN's_area": {"ZBL": -2.8, "Kr–C": 18.0, "Molière": 15.7}, "nuclear_stopping": {"Li on C": {"energy_in_the_laboratory_eV": 473, "eV_Å²": {"r²SCAN": 70.8, "ZBL": 68.8}}, "C on Li": {"energy_in_the_laboratory_eV": 819, "eV_Å²": {"r²SCAN": 122.0, "ZBL": 119.0}}}}, {"energy_eV": 1000, "area_Å²": {"r²SCAN": 0.101, "LDA": 0.101, "PBE0": 0.101, "ωB97M-V": 0.101, "Hartree–Fock": 0.102, "MP2": 0.101, "CCSD(T)": 0.101, "ZBL": 0.0914, "Kr–C": 0.106, "Molière": 0.101}, "formulas'_errors_in_%_of_r²SCAN's_area": {"ZBL": -9.5, "Kr–C": 5.1, "Molière": 0.1}, "nuclear_stopping": {"Li on C": {"energy_in_the_laboratory_eV": 1578, "eV_Å²": {"r²SCAN": 74.0, "ZBL": 66.9}}, "C on Li": {"energy_in_the_laboratory_eV": 2731, "eV_Å²": {"r²SCAN": 128.0, "ZBL": 116.0}}}}, {"energy_eV": 3000, "area_Å²": {"r²SCAN": 0.0259, "LDA": 0.0259, "PBE0": 0.0259, "ωB97M-V": 0.0259, "Hartree–Fock": 0.026, "MP2": 0.0259, "CCSD(T)": 0.026, "ZBL": 0.0238, "Kr–C": 0.0269, "Molière": 0.0252}, "formulas'_errors_in_%_of_r²SCAN's_area": {"ZBL": -8.1, "Kr–C": 3.8, "Molière": -2.7}, "nuclear_stopping": {"Li on C": {"energy_in_the_laboratory_eV": 4733, "eV_Å²": {"r²SCAN": 56.9, "ZBL": 52.3}}, "C on Li": {"energy_in_the_laboratory_eV": 8192, "eV_Å²": {"r²SCAN": 98.5, "ZBL": 90.5}}}}]}, "electronic_states": {"about": "In r²SCAN. The screening is the energy as a share of the bare nuclei's repulsion. The spin is the excess of electrons with one spin over those with the other, or 2S. Where S² is well over S(S + 1), the determinant mixes several spin states, and its spin needn't be the true ground state's. Other methods' spins are given where their lowest configuration's differs. A dipole is positive if the second atom's end is. The next configuration's energy is over the lowest's, and is given only where one that was run lies within 1 eV. It has to differ in its numbers of σ, π, δ or φ electrons, or of doubly filled orbitals.", "values": [{"distance_Å": 0.05, "screening": 0.754, "electrons": "6 σ, 3 π", "spin": 1, "S²": 0.75, "highest_filled_level_eV": -10.74, "dipole_D": -0.07, "starts_tried": 4}, {"distance_Å": 0.07, "screening": 0.683, "electrons": "6 σ, 3 π", "spin": 1, "S²": 0.75, "highest_filled_level_eV": -10.53, "dipole_D": -0.15, "starts_tried": 5}, {"distance_Å": 0.1, "screening": 0.598, "electrons": "6 σ, 3 π", "spin": 1, "S²": 0.75, "highest_filled_level_eV": -10.06, "dipole_D": -0.32, "starts_tried": 5}, {"distance_Å": 0.125, "screening": 0.54, "electrons": "6 σ, 3 π", "spin": 1, "S²": 0.75, "highest_filled_level_eV": -9.67, "dipole_D": -0.48, "starts_tried": 5}, {"distance_Å": 0.15, "screening": 0.49, "electrons": "6 σ, 3 π", "spin": 1, "S²": 0.75, "highest_filled_level_eV": -9.35, "dipole_D": -0.64, "starts_tried": 5}, {"distance_Å": 0.2, "screening": 0.404, "electrons": "6 σ, 3 π", "spin": 1, "S²": 0.75, "highest_filled_level_eV": -8.99, "dipole_D": -0.96, "starts_tried": 5}, {"distance_Å": 0.25, "screening": 0.329, "electrons": "6 σ, 3 π", "spin": 1, "S²": 0.76, "highest_filled_level_eV": -8.83, "dipole_D": -1.26, "starts_tried": 5}, {"distance_Å": 0.3, "screening": 0.267, "electrons": "6 σ, 3 π", "spin": 1, "S²": 0.76, "highest_filled_level_eV": -8.7, "dipole_D": -1.55, "starts_tried": 5}, {"distance_Å": 0.35, "screening": 0.216, "electrons": "6 σ, 3 π", "spin": 1, "S²": 0.76, "highest_filled_level_eV": -8.57, "dipole_D": -1.83, "starts_tried": 6}, {"distance_Å": 0.4, "screening": 0.175, "electrons": "6 σ, 3 π", "spin": 1, "S²": 0.76, "highest_filled_level_eV": -8.4, "dipole_D": -2.1, "starts_tried": 6}, {"distance_Å": 0.45, "screening": 0.143, "electrons": "6 σ, 3 π", "spin": 1, "S²": 0.76, "highest_filled_level_eV": -8.19, "dipole_D": -2.36, "starts_tried": 6}, {"distance_Å": 0.5, "screening": 0.118, "electrons": "6 σ, 3 π", "spin": 1, "S²": 0.76, "highest_filled_level_eV": -7.96, "dipole_D": -2.6, "starts_tried": 6}, {"distance_Å": 0.6, "screening": 0.0835, "electrons": "6 σ, 3 π", "spin": 1, "S²": 0.76, "highest_filled_level_eV": -7.43, "dipole_D": -2.98, "starts_tried": 6}, {"distance_Å": 0.7, "screening": 0.0625, "electrons": "6 σ, 3 π", "spin": 1, "S²": 0.76, "highest_filled_level_eV": -6.83, "dipole_D": -3.19, "starts_tried": 5}, {"distance_Å": 0.8, "screening": 0.0484, "electrons": "6 σ, 3 π", "spin": 1, "S²": 0.76, "highest_filled_level_eV": -6.2, "dipole_D": -3.19, "starts_tried": 5}, {"distance_Å": 0.9, "screening": 0.0375, "electrons": "6 σ, 3 π", "spin": 1, "S²": 0.77, "highest_filled_level_eV": -5.62, "dipole_D": -3.09, "starts_tried": 5}, {"distance_Å": 1.0, "screening": 0.028, "electrons": "6 σ, 3 π", "spin": 1, "S²": 0.77, "highest_filled_level_eV": -5.13, "dipole_D": -3.02, "starts_tried": 6}, {"distance_Å": 1.1, "screening": 0.0199, "electrons": "6 σ, 3 π", "spin": 1, "S²": 0.76, "highest_filled_level_eV": -4.74, "dipole_D": -3.04, "next_configuration_eV": 0.55, "starts_tried": 8}, {"distance_Å": 1.2, "screening": 0.011, "electrons": "7 σ, 2 π", "spin": 3, "S²": 3.75, "highest_filled_level_eV": -4.05, "dipole_D": -4.49, "next_configuration_eV": 0.47, "starts_tried": 9}, {"distance_Å": 1.3, "screening": 0.00192, "electrons": "7 σ, 2 π", "spin": 3, "S²": 3.75, "highest_filled_level_eV": -4.43, "dipole_D": -4.61, "starts_tried": 9}, {"distance_Å": 1.4, "screening": -0.00518, "electrons": "7 σ, 2 π", "spin": 3, "S²": 3.75, "highest_filled_level_eV": -4.65, "dipole_D": -4.8, "starts_tried": 9}, {"distance_Å": 1.5, "screening": -0.0106, "electrons": "7 σ, 2 π", "spin": 3, "S²": 3.75, "highest_filled_level_eV": -4.78, "dipole_D": -5.04, "starts_tried": 10}]}, "convergence_with_the_basis": [{"distance_Å": 0.07, "r²SCAN_eV": {"double_zeta": 2528.3, "triple_zeta": 2527.4, "quadruple_zeta": 2527.3}, "triple_over_quadruple_in_%": 0.0}, {"distance_Å": 0.25, "r²SCAN_eV": {"double_zeta": 342.4, "triple_zeta": 341.6, "quadruple_zeta": 341.6}, "triple_over_quadruple_in_%": 0.0}, {"distance_Å": 0.6, "r²SCAN_eV": {"double_zeta": 36.59, "triple_zeta": 36.05, "quadruple_zeta": 36.03}, "triple_over_quadruple_in_%": 0.1}, {"distance_Å": 1.2, "r²SCAN_eV": {"double_zeta": 2.435, "triple_zeta": 2.376, "quadruple_zeta": 2.374}, "triple_over_quadruple_in_%": 0.1}], "against_VASP": {"about": "How close VASP's PAW files can come. These are other runs than those above: r²SCAN without spin and with Fermi smearing of 0.3 eV, for the pair and its atoms, so that both codes treat spin and occupations alike. The values are free energies. VASP had its PBE-made files, a cubic box of 11 Å and the stated cutoff. Its error is against PySCF with all electrons, and includes those of its frozen cores, its overlapping spheres, its cutoff and its box, and that of PySCF's basis. The box's reached 3.5% in tests with Cs, at 3 eV. VASP's error is given as a percentage only where the all-electron repulsion is over 3 eV. A null is a run that didn't converge or finish, as VASP's may not where its spheres overlap far.", "values": [{"distance_Å": 0.3, "all_electrons_eV": 230.1, "VASP_eV": {"Li and C at 400 eV": 106.1, "Li_sv and C at 500 eV": null, "Li_AE_GW and C_h_GW at 900 eV": 217.1}, "error_in_%": {"Li and C at 400 eV": -53.9, "Li_AE_GW and C_h_GW at 900 eV": -5.6}}, {"distance_Å": 0.35, "all_electrons_eV": 159.2, "VASP_eV": {"Li and C at 400 eV": 81.2, "Li_sv and C at 500 eV": null, "Li_AE_GW and C_h_GW at 900 eV": 152.9}, "error_in_%": {"Li and C at 400 eV": -49.0, "Li_AE_GW and C_h_GW at 900 eV": -3.9}}, {"distance_Å": 0.4, "all_electrons_eV": 112.7, "VASP_eV": {"Li and C at 400 eV": 63.74, "Li_sv and C at 500 eV": 44.05, "Li_AE_GW and C_h_GW at 900 eV": 109.6}, "error_in_%": {"Li and C at 400 eV": -43.4, "Li_sv and C at 500 eV": -60.9, "Li_AE_GW and C_h_GW at 900 eV": -2.7}}, {"distance_Å": 0.45, "all_electrons_eV": 81.56, "VASP_eV": {"Li and C at 400 eV": 51.3, "Li_sv and C at 500 eV": 7.965, "Li_AE_GW and C_h_GW at 900 eV": 79.95}, "error_in_%": {"Li and C at 400 eV": -37.1, "Li_sv and C at 500 eV": -90.2, "Li_AE_GW and C_h_GW at 900 eV": -2.0}}, {"distance_Å": 0.5, "all_electrons_eV": 60.38, "VASP_eV": {"Li and C at 400 eV": 42.31, "Li_sv and C at 500 eV": -15.96, "Li_AE_GW and C_h_GW at 900 eV": 59.36}, "error_in_%": {"Li and C at 400 eV": -29.9, "Li_sv and C at 500 eV": -126.4, "Li_AE_GW and C_h_GW at 900 eV": -1.7}}, {"distance_Å": 0.6, "all_electrons_eV": 35.39, "VASP_eV": {"Li and C at 400 eV": 30.59, "Li_sv and C at 500 eV": -31.14, "Li_AE_GW and C_h_GW at 900 eV": 34.87}, "error_in_%": {"Li and C at 400 eV": -13.6, "Li_sv and C at 500 eV": -188.0, "Li_AE_GW and C_h_GW at 900 eV": -1.5}}, {"distance_Å": 0.7, "all_electrons_eV": 22.45, "VASP_eV": {"Li and C at 400 eV": 22.64, "Li_sv and C at 500 eV": -18.85, "Li_AE_GW and C_h_GW at 900 eV": 22.29}, "error_in_%": {"Li and C at 400 eV": 0.9, "Li_sv and C at 500 eV": -184.0, "Li_AE_GW and C_h_GW at 900 eV": -0.7}}, {"distance_Å": 0.8, "all_electrons_eV": 14.93, "VASP_eV": {"Li and C at 400 eV": 16.12, "Li_sv and C at 500 eV": -3.305, "Li_AE_GW and C_h_GW at 900 eV": 14.94}, "error_in_%": {"Li and C at 400 eV": 8.0, "Li_sv and C at 500 eV": -122.1, "Li_AE_GW and C_h_GW at 900 eV": 0.1}}, {"distance_Å": 0.9, "all_electrons_eV": 9.955, "VASP_eV": {"Li and C at 400 eV": 10.92, "Li_sv and C at 500 eV": 4.508, "Li_AE_GW and C_h_GW at 900 eV": 9.997}, "error_in_%": {"Li and C at 400 eV": 9.7, "Li_sv and C at 500 eV": -54.7, "Li_AE_GW and C_h_GW at 900 eV": 0.4}}, {"distance_Å": 1.0, "all_electrons_eV": 6.383, "VASP_eV": {"Li and C at 400 eV": 6.988, "Li_sv and C at 500 eV": 5.483, "Li_AE_GW and C_h_GW at 900 eV": 6.414}, "error_in_%": {"Li and C at 400 eV": 9.5, "Li_sv and C at 500 eV": -14.1, "Li_AE_GW and C_h_GW at 900 eV": 0.5}}, {"distance_Å": 1.1, "all_electrons_eV": 3.765, "VASP_eV": {"Li and C at 400 eV": 4.127, "Li_sv and C at 500 eV": 3.811, "Li_AE_GW and C_h_GW at 900 eV": 3.789}, "error_in_%": {"Li and C at 400 eV": 9.6, "Li_sv and C at 500 eV": 1.2, "Li_AE_GW and C_h_GW at 900 eV": 0.6}}, {"distance_Å": 1.2, "all_electrons_eV": 1.885, "VASP_eV": {"Li and C at 400 eV": 2.11, "Li_sv and C at 500 eV": 2.059, "Li_AE_GW and C_h_GW at 900 eV": 1.908}}, {"distance_Å": 1.3, "all_electrons_eV": 0.558, "VASP_eV": {"Li and C at 400 eV": 0.705, "Li_sv and C at 500 eV": 0.682, "Li_AE_GW and C_h_GW at 900 eV": 0.581}}, {"distance_Å": 1.4, "all_electrons_eV": -0.42, "VASP_eV": {"Li and C at 400 eV": -0.323, "Li_sv and C at 500 eV": -0.334, "Li_AE_GW and C_h_GW at 900 eV": -0.402}}]}, "run_times": ["a free atom's levels in PySCF, in r²SCAN and then Hartree–Fock, to choose its frozen core, 2 runs (1 atoms): 2 to 3 s each on 16 vCPUs (AMD EPYC).", "all-electron runs of a free atom in PySCF: a search of its configurations in r²SCAN, and then LDA, PBE0, ωB97M-V, Hartree–Fock, MP2 and CCSD(T), 2 runs (1 atoms): 6 to 7 s each on 16 vCPUs (AMD EPYC).", "all-electron runs of the pair at each distance in PySCF: a search of its configurations in r²SCAN, and then LDA, PBE0, ωB97M-V, Hartree–Fock, MP2 and CCSD(T) (2 atoms): 112 s on 16 vCPUs (AMD EPYC).", "a search of the pair's configurations, in all-electron Hartree–Fock in PySCF (2 atoms): 16 s on 16 vCPUs (AMD EPYC).", "all-electron r²SCAN single points without spin in PySCF, of the pair and its atoms (2 atoms): 14 s on 16 vCPUs (AMD EPYC)."]}